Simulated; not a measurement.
{"material": "monolayer Bi₂Se₃ on TiS₂", "family": "contacts to monolayer semiconductors", "design": {"channel": "Bi2Se3", "contact": "TiS2", "face": null}, "system": "monolayer Bi₂Se₃ on TiS₂", "channel": "Bi₂Se₃", "contact": "TiS₂", "contact_structure": "1T", "contact_face": "(0001)", "method": "One unstrained sheet on a slab of the contact, relaxed in r²SCAN+rVV10 by our DFT code, with 0.1 eV of Gaussian smearing, from a structure that the learned potential PET-MAD had chosen and relaxed. The Fermi level and the electrostatic potential are from r²SCAN+rVV10 single points in our DFT code. The work of separation is from r²SCAN+rVV10 single points on the whole and its two parts, in our DFT code. The free sheet's HSE06 band edges, from our DFT code, with spin–orbit shifts from HSE06 runs with and without the coupling in our DFT code, are placed by the electrostatic potential at the sheet's innermost atoms. The values are the cells' weighted mean. The check against measurements used spin–orbit shifts from r²SCAN+rVV10 in VASP, and wasn't repeated with the shifts that are used here.", "check_against_measurements": {"summary": "Against published spectra of 18 monolayers on clean conductors (such as those of Bruix et al.), hole barriers were 0.20 eV off (root mean square, and 0.64 at worst), and the change from one channel to another 0.13 eV off, while three monolayer transistors' electron barriers (Xing et al. and Liu et al.) were 0.16 to 0.63 eV under the calculated ones. The change from one contact to another is much less sure: in those spectra it was 0.23 eV off, no better than predicting no change (0.20), and in devices, mostly of thicker flakes that were calculated as one sheet, it was 0.34 eV off against 0.42, a gain that rests on one laboratory's series, with only 5 of 14 large calculated changes measured at half their size or more. One more measured contact gave no result, as its relaxation didn't settle. A later comparison, with one spectrum each of MoSSe, WSSe, PtTe₂, phosphorene, arsenene and PbI₂ (such as that of Sakano et al.), was worse: their hole barriers were 0.38 eV off (0.73 for phosphorene), and a change of channel 0.41 eV, against 0.73 for predicting none. Beyond those, only the dichalcogenides of Mo and W, PtSe₂, InSe and GaSe were compared. The other properties, the metallic compounds and most of the other contacts weren't.", "properties": {"electron barrier": {"bar": "missed, with an error of 0.23 eV in a change of contact in spectra, against 0.20 for predicting no change, though it met the bar in devices and, over all the spectra, for a change of channel", "least_change_taken_as_resolved": "0.45 eV"}, "hole barrier": {"bar": "missed, with an error of 0.23 eV in a change of contact in spectra, against 0.20 for predicting no change, though it met the bar in devices and, over all the spectra, for a change of channel", "least_change_taken_as_resolved": "0.45 eV"}}, "failed": {"a barrier's change between two contacts, against spectra": "an error in a change of 0.23 eV, against a bar of 0.40 and 0.20 for predicting no change, though it beat that against devices"}}, "limits": "This is an ideal, clean and static contact to an undoped sheet, unlike a metal that is evaporated straight onto one. The free sheet's edges are moved rigidly, which leaves out the contact's screening of the gap and the mixing of their states. Barriers read from transistors can be far lower. Only pure Fe, Co and Ni have spin, and no charge density wave is looked for, though a contact's free top layer can relax into one. The sheet can shift one thin slab's work function by up to about 0.3 eV.", "definitions": "The electron barrier is the sheet's conduction edge less the Fermi level, and the hole barrier the Fermi level less its valence edge. The spacing is between the two facing planes of atoms. The work of separation parts the two without letting either relax.", "free_sheet": {"structure": "quintuple layer", "lattice_A": [4.129, 4.129], "ionisation_energy_eV": 6.283, "electron_affinity_eV": 5.511}, "values": {"electron_barrier_eV": 0.269, "hole_barrier_eV": 0.502, "work_function_of_slab_underside_eV": 6.004, "vacuum_level_change_on_adding_sheet_eV": -0.213, "rigid_work_of_separation_J_per_m2": 0.25, "spacing_between_outer_planes_A": 3.248}, "cells": [{"contact_thickness": "2 layers", "contact_strains": [0.0016, 0.0016], "area_A2": 191.98, "weight": 1, "values": {"electron_barrier_eV": 0.269, "hole_barrier_eV": 0.502, "work_function_of_slab_underside_eV": 6.004, "vacuum_level_change_on_adding_sheet_eV": -0.213, "rigid_work_of_separation_J_per_m2": 0.25, "spacing_between_outer_planes_A": 3.248}, "largest_force_eV_per_A": 0.006, "structure_from_learned_potential": {"cell_A": [[-4.129, 14.305, 0.0], [-10.324, -10.729, 0.0], [0.0, 0.0, 32.932]], "symbols": ["Bi", "Bi", "Se", "Se", "Se", "Bi", "Bi", "Se", "Se", "Se", "Bi", "Bi", "Se", "Se", "Se", "Bi", "Bi", "Se", "Se", "Se", "Bi", "Bi", "Se", "Se", "Se", "Bi", "Bi", "Se", "Se", "Se", "Bi", "Bi", "Se", "Se", "Se", "Bi", "Bi", "Se", "Se", "Se", "Bi", "Bi", "Se", "Se", "Se", "Bi", "Bi", "Se", "Se", "Se", "Bi", "Bi", "Se", "Se", "Se", "Bi", "Bi", "Se", "Se", "Se", "Bi", "Bi", "Se", "Se", "Se", "S", "S", "S", "S", "S", "S", "S", "S", "S", "S", "S", "S", "S", "S", "S", "S", "S", "S", "S", "Ti", "Ti", "Ti", "Ti", "Ti", "Ti", "Ti", "Ti", "Ti", "Ti", "Ti", "Ti", "Ti", "Ti", "Ti", "Ti", "Ti", "Ti", "Ti", "S", "S", "S", "S", "S", "S", "S", "S", "S", "S", "S", "S", "S", "S", "S", "S", "S", "S", "S", "S", "S", "S", "S", "S", "S", "S", "S", "S", "S", "S", "S", "S", "S", "S", "S", "S", "S", "S", "Ti", "Ti", "Ti", "Ti", "Ti", "Ti", "Ti", "Ti", "Ti", "Ti", "Ti", "Ti", "Ti", "Ti", "Ti", "Ti", "Ti", "Ti", "Ti", "S", "S", "S", "S", "S", "S", "S", "S", "S", "S", "S", "S", "S", "S", "S", "S", "S", "S", "S"], "positions_A": [[-8.611, -6.749, 24.374], [-6.532, -5.554, 20.491], [-8.614, -4.361, 22.422], [-8.572, -6.736, 18.913], [-6.537, -5.551, 25.924], [-10.676, -3.175, 24.374], [-8.602, -1.972, 20.476], [-10.66, -0.785, 22.433], [-10.673, -3.146, 18.912], [-8.6, -1.982, 25.923], [-12.741, 0.403, 24.372], [-10.662, 1.603, 20.475], [-12.732, 2.789, 22.417], [-12.725, 0.402, 18.914], [-10.669, 1.591, 25.927], [-6.546, -3.175, 24.363], [-4.464, -1.974, 20.457], [-6.533, -0.784, 22.416], [-6.546, -3.188, 18.93], [-4.484, -1.981, 25.924], [-8.607, 0.402, 24.371], [-6.531, 1.605, 20.475], [-8.601, 2.793, 22.426], [-8.585, 0.426, 18.923], [-6.537, 1.602, 25.927], [-10.677, 3.976, 24.372], [-8.598, 5.18, 20.473], [-10.67, 6.362, 22.432], [-10.655, 3.975, 18.921], [-8.612, 5.176, 25.927], [-4.481, 0.4, 24.372], [-2.409, 1.606, 20.491], [-4.475, 2.798, 22.433], [-4.454, 0.419, 18.913], [-2.41, 1.592, 25.925], [-6.547, 3.981, 24.371], [-4.465, 5.176, 20.476], [-6.539, 6.371, 22.416], [-6.544, 3.991, 18.921], [-4.476, 5.18, 25.923], [-8.608, 7.555, 24.371], [-6.533, 8.76, 20.457], [-8.586, 9.946, 22.42], [-8.606, 7.574, 18.913], [-6.536, 8.744, 25.924], [-0.353, 0.402, 24.363], [1.729, 1.608, 20.475], [-0.337, 2.804, 22.422], [-0.351, 0.436, 18.932], [1.712, 1.595, 25.923], [-2.414, 3.978, 24.374], [-0.339, 5.18, 20.449], [-2.399, 6.358, 22.422], [-2.408, 3.97, 18.913], [-0.346, 5.174, 25.932], [-4.48, 7.555, 24.362], [-2.398, 8.76, 20.49], [-4.481, 9.956, 22.421], [-4.436, 7.564, 18.931], [-2.418, 8.751, 25.925], [-6.546, 11.131, 24.371], [-4.471, 12.33, 20.461], [-6.544, 13.507, 22.421], [-6.528, 11.143, 18.895], [-4.474, 12.334, 25.925], [-9.893, -7.336, 15.699], [-6.735, -6.01, 15.715], [-9.444, -3.946, 15.699], [-12.172, -1.874, 15.715], [-6.297, -2.614, 15.672], [-9.018, -0.567, 15.69], [-11.728, 1.522, 15.703], [-3.151, -1.305, 15.712], [-5.875, 0.764, 15.702], [-8.583, 2.833, 15.71], [-11.308, 4.91, 15.691], [0.011, 0.004, 15.67], [-2.712, 2.077, 15.714], [-5.421, 4.156, 15.692], [-8.145, 6.212, 15.701], [-2.28, 5.476, 15.701], [-5.007, 7.536, 15.671], [-7.715, 9.606, 15.712], [-4.559, 10.928, 15.712], [-8.686, -5.771, 14.293], [-5.533, -4.447, 14.295], [-8.252, -2.383, 14.27], [-10.971, -0.308, 14.303], [-5.093, -1.054, 14.282], [-7.823, 1.012, 14.286], [-10.528, 3.084, 14.287], [-1.947, 0.253, 14.292], [-4.663, 2.324, 14.304], [-7.379, 4.39, 14.286], [-10.096, 6.47, 14.302], [-9.122, -9.15, 14.269], [-1.517, 3.648, 14.293], [-4.225, 5.715, 14.272], [-6.956, 7.787, 14.28], [-11.398, -3.696, 14.292], [-3.798, 9.104, 14.295], [-6.512, 11.173, 14.299], [-13.68, 1.754, 14.283], [-10.648, -5.512, 12.885], [-7.493, -4.202, 12.879], [-10.22, -2.124, 12.88], [-12.927, -0.058, 12.882], [-7.061, -0.801, 12.875], [-9.781, 1.262, 12.884], [-12.489, 3.331, 12.875], [-3.908, 0.516, 12.881], [-6.624, 2.58, 12.884], [-9.344, 4.654, 12.884], [-7.927, -7.576, 12.879], [-0.766, 1.83, 12.878], [-3.472, 3.893, 12.88], [-6.196, 5.966, 12.876], [-8.914, 8.04, 12.881], [-3.036, 7.293, 12.88], [-5.76, 9.363, 12.885], [-4.339, -2.878, 12.884], [-5.326, 12.74, 12.884], [-9.889, -7.341, 9.82], [-6.738, -6.023, 9.82], [-9.454, -3.953, 9.82], [-12.171, -1.882, 9.82], [-6.303, -2.635, 9.82], [-9.02, -0.565, 9.82], [-11.736, 1.506, 9.82], [-3.151, -1.318, 9.82], [-5.868, 0.753, 9.82], [-8.585, 2.823, 9.82], [-11.302, 4.894, 9.82], [0.0, 0.0, 9.82], [-2.717, 2.07, 9.82], [-5.434, 4.141, 9.82], [-8.15, 6.211, 9.82], [-2.282, 5.458, 9.82], [-4.999, 7.529, 9.82], [-7.716, 9.599, 9.82], [-4.564, 10.917, 9.82], [-8.694, -5.772, 8.411], [-5.542, -4.455, 8.411], [-8.259, -2.384, 8.411], [-10.976, -0.314, 8.411], [-5.108, -1.067, 8.411], [-7.824, 1.004, 8.411], [-10.541, 3.074, 8.411], [-1.956, 0.251, 8.411], [-4.673, 2.321, 8.411], [-7.39, 4.392, 8.411], [-10.106, 6.462, 8.411], [-9.128, -9.16, 8.411], [-1.521, 3.639, 8.411], [-4.238, 5.709, 8.411], [-6.955, 7.78, 8.411], [-11.41, -3.702, 8.411], [-3.804, 9.097, 8.411], [-6.52, 11.168, 8.411], [-13.692, 1.757, 8.411], [-10.65, -5.521, 7.0], [-7.498, -4.204, 7.0], [-10.215, -2.133, 7.0], [-12.932, -0.063, 7.0], [-7.064, -0.816, 7.0], [-9.78, 1.255, 7.0], [-12.497, 3.325, 7.0], [-3.912, 0.502, 7.0], [-6.629, 2.572, 7.0], [-9.346, 4.643, 7.0], [-7.933, -7.592, 7.0], [-0.761, 1.82, 7.0], [-3.477, 3.89, 7.0], [-6.194, 5.96, 7.0], [-8.911, 8.031, 7.0], [-3.043, 7.278, 7.0], [-5.76, 9.348, 7.0], [-4.347, -2.886, 7.0], [-5.325, 12.736, 7.0]]}, "structure_after_dft": {"cell_A": [[-4.129, 14.305, 0.0], [-10.324, -10.729, 0.0], [0.0, 0.0, 32.932]], "symbols": ["Bi", "Bi", "Se", "Se", "Se", "Bi", "Bi", "Se", "Se", "Se", "Bi", "Bi", "Se", "Se", "Se", "Bi", "Bi", "Se", "Se", "Se", "Bi", "Bi", "Se", "Se", "Se", "Bi", "Bi", "Se", "Se", "Se", "Bi", "Bi", "Se", "Se", "Se", "Bi", "Bi", "Se", "Se", "Se", "Bi", "Bi", "Se", "Se", "Se", "Bi", "Bi", "Se", "Se", "Se", "Bi", "Bi", "Se", "Se", "Se", "Bi", "Bi", "Se", "Se", "Se", "Bi", "Bi", "Se", "Se", "Se", "S", "S", "S", "S", "S", "S", "S", "S", "S", "S", "S", "S", "S", "S", "S", "S", "S", "S", "S", "Ti", "Ti", "Ti", "Ti", "Ti", "Ti", "Ti", "Ti", "Ti", "Ti", "Ti", "Ti", "Ti", "Ti", "Ti", "Ti", "Ti", "Ti", "Ti", "S", "S", "S", "S", "S", "S", "S", "S", "S", "S", "S", "S", "S", "S", "S", "S", "S", "S", "S", "S", "S", "S", "S", "S", "S", "S", "S", "S", "S", "S", "S", "S", "S", "S", "S", "S", "S", "S", "Ti", "Ti", "Ti", "Ti", "Ti", "Ti", "Ti", "Ti", "Ti", "Ti", "Ti", "Ti", "Ti", "Ti", "Ti", "Ti", "Ti", "Ti", "Ti", "S", "S", "S", "S", "S", "S", "S", "S", "S", "S", "S", "S", "S", "S", "S", "S", "S", "S", "S"], "positions_A": [[-8.603, -6.744, 24.34], [-6.537, -5.558, 20.464], [-8.612, -4.36, 22.394], [-8.585, -6.743, 18.89], [-6.535, -5.55, 25.894], [-10.667, -3.169, 24.34], [-8.606, -1.976, 20.459], [-10.663, -0.784, 22.405], [-10.676, -3.155, 18.889], [-8.6, -1.978, 25.894], [-12.732, 0.409, 24.341], [-10.667, 1.599, 20.452], [-12.732, 2.791, 22.392], [-12.736, 0.398, 18.888], [-10.666, 1.597, 25.896], [-6.538, -3.168, 24.336], [-4.467, -1.975, 20.447], [-6.536, -0.784, 22.391], [-6.548, -3.184, 18.912], [-4.478, -1.978, 25.894], [-8.601, 0.408, 24.338], [-6.535, 1.601, 20.452], [-8.602, 2.792, 22.392], [-8.592, 0.418, 18.899], [-6.536, 1.602, 25.896], [-10.667, 3.983, 24.339], [-8.603, 5.177, 20.45], [-10.669, 6.364, 22.405], [-10.664, 3.97, 18.897], [-8.605, 5.176, 25.896], [-4.473, 0.407, 24.34], [-2.412, 1.603, 20.464], [-4.475, 2.795, 22.406], [-4.461, 0.409, 18.889], [-2.406, 1.596, 25.894], [-6.538, 3.985, 24.339], [-4.471, 5.172, 20.459], [-6.539, 6.369, 22.391], [-6.55, 3.987, 18.897], [-4.472, 5.178, 25.894], [-8.601, 7.561, 24.341], [-6.541, 8.757, 20.448], [-8.594, 9.946, 22.397], [-8.609, 7.571, 18.89], [-6.534, 8.748, 25.894], [-0.343, 0.408, 24.336], [1.725, 1.604, 20.459], [-0.338, 2.8, 22.393], [-0.351, 0.424, 18.912], [1.719, 1.599, 25.894], [-2.407, 3.985, 24.34], [-0.343, 5.177, 20.433], [-2.404, 6.36, 22.393], [-2.414, 3.971, 18.889], [-0.343, 5.176, 25.898], [-4.472, 7.56, 24.336], [-2.403, 8.756, 20.464], [-4.478, 9.951, 22.397], [-4.455, 7.558, 18.913], [-2.412, 8.752, 25.894], [-6.537, 11.137, 24.338], [-4.474, 12.323, 20.447], [-6.54, 13.513, 22.396], [-6.536, 11.137, 18.882], [-4.471, 12.333, 25.894], [-9.894, -7.343, 15.649], [-6.733, -6.018, 15.662], [-9.444, -3.953, 15.651], [-12.173, -1.877, 15.661], [-6.299, -2.624, 15.626], [-9.021, -0.572, 15.64], [-11.731, 1.515, 15.652], [-3.15, -1.311, 15.657], [-5.874, 0.758, 15.651], [-8.583, 2.826, 15.662], [-11.307, 4.905, 15.642], [0.007, -0.002, 15.625], [-2.715, 2.07, 15.661], [-5.421, 4.147, 15.641], [-8.145, 6.208, 15.651], [-2.282, 5.47, 15.651], [-5.004, 7.532, 15.624], [-7.716, 9.601, 15.657], [-4.56, 10.919, 15.657], [-8.69, -5.766, 14.246], [-5.535, -4.453, 14.246], [-8.258, -2.384, 14.236], [-10.974, -0.314, 14.251], [-5.108, -1.059, 14.24], [-7.824, 1.009, 14.243], [-10.537, 3.078, 14.244], [-1.959, 0.25, 14.245], [-4.669, 2.327, 14.251], [-7.389, 4.394, 14.244], [-10.108, 6.467, 14.251], [-9.129, -9.155, 14.236], [-1.519, 3.64, 14.246], [-4.233, 5.714, 14.235], [-6.957, 7.78, 14.24], [-11.412, -3.698, 14.247], [-3.804, 9.107, 14.245], [-6.519, 11.172, 14.244], [-13.686, 1.759, 14.241], [-10.648, -5.518, 12.847], [-7.497, -4.208, 12.839], [-10.218, -2.129, 12.84], [-12.928, -0.062, 12.839], [-7.062, -0.808, 12.837], [-9.781, 1.26, 12.844], [-12.491, 3.326, 12.837], [-3.909, 0.508, 12.839], [-6.628, 2.573, 12.844], [-9.342, 4.647, 12.845], [-7.928, -7.585, 12.84], [-0.765, 1.827, 12.838], [-3.474, 3.889, 12.84], [-6.197, 5.961, 12.837], [-8.913, 8.035, 12.839], [-3.034, 7.284, 12.839], [-5.759, 9.356, 12.842], [-4.341, -2.884, 12.842], [-5.326, 12.736, 12.842], [-9.889, -7.341, 9.89], [-6.738, -6.023, 9.89], [-9.454, -3.953, 9.89], [-12.171, -1.882, 9.89], [-6.303, -2.635, 9.89], [-9.02, -0.565, 9.89], [-11.736, 1.506, 9.89], [-3.151, -1.318, 9.89], [-5.868, 0.753, 9.89], [-8.585, 2.823, 9.89], [-11.302, 4.894, 9.89], [0.0, 0.0, 9.89], [-2.717, 2.07, 9.89], [-5.434, 4.141, 9.89], [-8.15, 6.211, 9.89], [-2.282, 5.458, 9.89], [-4.999, 7.529, 9.89], [-7.716, 9.599, 9.89], [-4.564, 10.917, 9.89], [-8.694, -5.772, 8.488], [-5.542, -4.455, 8.488], [-8.259, -2.384, 8.488], [-10.976, -0.314, 8.488], [-5.108, -1.067, 8.488], [-7.824, 1.004, 8.488], [-10.541, 3.074, 8.488], [-1.956, 0.251, 8.488], [-4.673, 2.321, 8.488], [-7.39, 4.392, 8.488], [-10.106, 6.462, 8.488], [-9.128, -9.16, 8.488], [-1.521, 3.639, 8.488], [-4.238, 5.709, 8.488], [-6.955, 7.78, 8.488], [-11.41, -3.702, 8.488], [-3.804, 9.097, 8.488], [-6.52, 11.168, 8.488], [-13.692, 1.757, 8.488], [-10.65, -5.521, 7.082], [-7.498, -4.204, 7.082], [-10.215, -2.133, 7.082], [-12.932, -0.063, 7.082], [-7.064, -0.816, 7.082], [-9.78, 1.255, 7.082], [-12.497, 3.325, 7.082], [-3.912, 0.502, 7.082], [-6.629, 2.572, 7.082], [-9.346, 4.643, 7.082], [-7.933, -7.592, 7.082], [-0.761, 1.82, 7.082], [-3.477, 3.89, 7.082], [-6.194, 5.96, 7.082], [-8.911, 8.031, 7.082], [-3.043, 7.278, 7.082], [-5.76, 9.348, 7.082], [-4.347, -2.886, 7.082], [-5.325, 12.736, 7.082]]}}], "run_times": ["starting structure from the learned potential PET-MAD (179 atoms): 48 s on 16 vCPUs (AMD EPYC).", "r²SCAN+rVV10 relaxation in our DFT code (179 atoms): 1,424 s on 60 vCPUs (AMD EPYC).", "r²SCAN+rVV10 single point in our DFT code (179 atoms): 416 s on 60 vCPUs (Intel Xeon).", "r²SCAN+rVV10 single points on the whole and its two parts in our DFT code (179 atoms): 288 s on 60 vCPUs (AMD EPYC).", "HSE06 run on the free sheet of Bi₂Se₃ for its spin–orbit shifts, without the coupling, started from r²SCAN, in our DFT code (5 atoms): 58 s on 16 vCPUs (Intel Xeon).", "HSE06 run on the free sheet of Bi₂Se₃ for its spin–orbit shifts, with the coupling, started from r²SCAN, in our DFT code (5 atoms): 725 s on 16 vCPUs (Intel Xeon)."]}